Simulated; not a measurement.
{"formula": "BaBe2AsP", "space_group": "I4mm", "property": "refractive index and optical absorption", "method": {"name": "r²SCAN by independent particles, moved to HSE06's gap, without excitons, local fields, phonons or spin–orbit coupling", "program": "dft", "known_error": "In our tests on 54 crystals with direct gaps over 1.2 eV, it missed the refractive index measured below the gap by 3% on average, while Abbe numbers were about a quarter too high, and absorption near the edge was often only half the measured."}, "caution": "Some of these results are doubtful; see the notes after them.", "values": {"refractive_index_at_long_wavelengths": 3.17, "electronic_permittivity": 10.0, "refractive_index_at_589_nm": 3.22, "refractive_index_at_589_nm_by_polarisation": {"across c": 3.11, "along c": 3.44}, "birefringence_at_long_wavelengths": 0.196, "birefringence_at_589_nm": 0.335, "abbe_number": null, "onset_of_direct_absorption_at_1_per_μm_eV": 0.82, "onset_above_band_gap_eV": 0.11, "onset_of_direct_absorption_at_10_per_μm_eV": 2.75, "direct_absorption_at_589_nm_per_μm": 3.9, "efficiency_of_an_ideal_solar_cell_0.5_μm_thick_by_direct_absorption_percent": 20.9}, "structure": {"cell": {"a": 3.808, "c": 13.058}, "sites": [["Ba", "2a", 0, 0, 0], ["Be", "4b", 0, 0.5, 0.2433], ["As", "2a", 0, 0, 0.3448], ["P", "2a", 0, 0, 0.6496]], "relaxed_in": "r²SCAN", "starting_structure": "a calculated one from the Open Quantum Materials Database"}, "ground_state": {"method": "r²SCAN", "program": "dft", "energy_above_hull_meV_per_atom": 4, "magnetic_order": "none"}, "notes_on_the_results": {"notes": ["Every transition is moved up by 0.31 eV, which makes the least direct gap 0.82 eV, as in HSE06. The band gap in HSE06 is 0.71 eV, and without phonons nothing is absorbed between the two.", "The transition across r²SCAN's least direct gap, at Γ, is allowed: its Kane energy 2|p|²/m is 2.81 eV, as a mean over polarisations (4.2 across c and 0.00 along c). That is summed over the 2 transitions within about 0.03 eV of the lowest.", "Some polarisation reaches 1 per μm at 0.82 eV, and at 1.40 eV all of them do, a spread of 0.58 eV. By axis, it is first reached at 0.82 eV across c and 1.40 eV along c.", "Up to 8 eV, the mean ε₂, smoothed by 0.1 eV, has peaks of 2.9 at 1.1 eV and 21 at 5.0 eV.", "Light of 589 nm lies above the direct gap, so the index there is the real part of a complex one, which we haven't tested and which can change fast with the wavelength. The mean index rises by 0.2707 from 656 to 486 nm, for an Abbe number of 8.2, which doesn't count, since the crystal absorbs at or near those wavelengths.", "Sunlight (AM1.5G) offers 59.9 mA/cm² above the band gap of 0.71 eV, of which a film 500 nm thick on a mirror, with no reflection at its front, absorbs 52.3 by direct transitions. With only the radiative loss of a perfect absorber with that gap, a film's efficiency would be 20.9%.", "Spin–orbit coupling, which is left out, narrows the band gap by 0.08 eV, and may move the onsets by as much.", "The onsets share the error of HSE06's gap. In our tests on 27 semiconductors to which it gave under 1 eV, HSE06 missed the measured gap by 0.2 eV on average.", "The remaining notes are on the crystal's structure and ground state.", "In r²SCAN, a gap as narrow as this crystal's is often half the real one, or less."]}, "run_times": {"this_property": ["HSE06 single point with band energies (5 atoms, 147 k-points, bands at 1 k-point): 9 s on 16 vCPUs (Intel Xeon).", "r²SCAN single point with independent-particle optics (5 atoms, 400 k-points, 200-point k-mesh for the optics, 42 bands, k·p interpolation between the k-points): 28 s on 4 vCPUs (Intel Xeon).", "r²SCAN single point with independent-particle optics (5 atoms, 400 k-points, 1 k-point for the optics, 13 empty bands): 15 s on 4 vCPUs (Intel Xeon).", "Together these used 5.3 vCPU-minutes."]}}